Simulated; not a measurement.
{"formula": "MgCdSe2", "space_group": "Cm", "property": "piezoelectric response", "method": {"name": "r²SCAN+rVV10, from the Berry phases and stresses of strained cells, the Born charges and the vibrations at Γ, at 0 K, with the response to a field in r²SCAN", "program": "dft", "known_error": "In our tests of r²SCAN on three crystals like wurtzite, d₃₃ was 2 to 20% from the measured one, and a soft crystal's coefficients, or those whose electrons' and atoms' parts largely cancel, can be much further off."}, "notes": ["The coefficients are the independent ones of one domain, in Voigt's notation, with x along a and y in the plane of a and b. e is for a held strain, and d for a free crystal. Both change sign in the inverted crystal.", "The remaining notes are on the crystal's structure and ground state.", "The gap in r²SCAN+rVV10 is typically 20 to 30% too narrow, by our tests."], "values": {"largest_longitudinal_e_C_per_m2": 0.37, "largest_longitudinal_d_pC_per_N": 8.8, "largest_shear_d_pC_per_N": 13.6, "size_of_hydrostatic_d_pC_per_N": 0.3, "largest_longitudinal_g_mV_m_per_N": 112, "largest_thickness_coupling_k2_percent": 2.2, "largest_shear_thickness_coupling_k2_percent": 4.7, "largest_clamped_film_e31f_C_per_m2": 0.39, "largest_harvesting_figure_GPa": 2.0, "e_C_per_m2": {"e11": -0.15, "e12": 0.19, "e13": -0.01, "e15": -0.26, "e24": 0.07, "e26": 0.15, "e31": -0.23, "e32": 0.1, "e33": 0.14, "e35": -0.02}, "d_pC_per_N": {"d11": -2.6, "d12": 4.4, "d13": -1.5, "d15": -13.3, "d24": 5.3, "d26": 11.3, "d31": -7.1, "d32": 2.3, "d33": 4.9, "d35": 1.5}, "elastic_constants_GPa": {"C11": 75.0, "C12": 39.7, "C13": 42.1, "C22": 73.9, "C23": 43.3, "C33": 70.5, "C44": 14.3, "C55": 17.5, "C66": 13.5, "C15": 5.0, "C25": -2.4, "C35": -1.1, "C46": -0.4}}, "structure": {"cell": {"a": 15.682, "b": 4.265, "c": 7.363, "beta": 117.87}, "sites": [["Mg", "2a", 0, 0, 0], ["Mg", "2a", 0.2528, 0, 0.5879], ["Cd", "2a", 0.5027, 0, 0.5003], ["Cd", "2a", 0.7496, 0, 0.081], ["Se", "2a", 0.0674, 0, 0.392], ["Se", "2a", 0.3123, 0, 0.3175], ["Se", "2a", 0.5588, 0, 0.899], ["Se", "2a", 0.814, 0, 0.8071]], "relaxed_in": "r²SCAN+rVV10", "starting_structure": "a calculated one from the Alexandria database"}, "ground_state": {"method": "r²SCAN+rVV10", "program": "dft", "energy_above_hull_meV_per_atom": 12, "magnetic_order": "none"}, "notes_on_the_results": {"notes": ["The longitudinal e is largest in size along (x, y, z) = (0.88, 0.00, 0.47), at −0.37 C/m². Of that, +0.56 comes from the electrons with the atoms held, and −0.93 from the atoms' shifts.", "A plate's most nearly longitudinal thickness vibration has a coupling k² of up to 2.2%, with the plate's normal along (x, y, z) = (0.88, 0.00, 0.47). Along it, the static permittivity with the cell held is 8.3, and the stiffness against stretching is 82 GPa. A shear thickness vibration's k² is up to 4.7%, with the normal along (x, y, z) = (0.87, 0.46, 0.17). Its motion is along (x, y, z) = (−0.20, 0.79, −0.58), with an e of 0.25 C/m² in size and a stiffness at zero field of 18.0 GPa. The static permittivity along that normal is 8.1.", "In a film that its substrate holds in the plane, the transverse coefficient e₃₁,f, which is the charge on its faces for a stretch in the plane, is up to 0.39 C/m² in size, with the film's normal along (x, y, z) = (0.88, 0.00, 0.47). With that normal, e₃₁,f is +0.39 C/m² for a stretch along (x, y, z) = (0.00, 1.00, 0.00), against +0.36 for one across that. Of the +0.39, −0.54 comes from the electrons with the atoms held, and +0.93 from the atoms' shifts. The harvesting figure e₃₁,f²/ε is up to 2.0 GPa, with the normal along (x, y, z) = (0.88, 0.00, 0.47), where the film's relative permittivity is 8.5.", "In size, the largest longitudinal d is 8.8 pC/N, along (x, y, z) = (0.88, 0.00, 0.48). The largest voltage coefficient g of a plate with electrodes on its faces, which is d over the free crystal's permittivity, both along its normal, is 112 mV m/N, along (x, y, z) = (0.88, 0.00, 0.47). The largest shear coefficient of any cut is 13.6 pC/N in size, with the field along (x, y, z) = (0.88, 0.44, 0.19), and the shear in a plane that contains the field. The hydrostatic coefficient, which is the polarisation that an equal pressure on all sides gives, is 0.3 pC/N in size."]}, "run_times": {"this_property": ["r²SCAN+rVV10 finite-difference Γ-point phonons with their ground state (8 atoms, 64 k-points): 92 s on 16 vCPUs (AMD EPYC).", "r²SCAN DFPT permittivity and Born charges with their ground state (8 atoms, 64 k-points, 200-point k-mesh for the density and further k-points of its own for the field's response): 61 s on 16 vCPUs (AMD EPYC).", "r²SCAN+rVV10 single point with Berry-phase polarisation, 5 runs (8 atoms, 144 k-points): 27 to 41 s each on 4 vCPUs (AMD EPYC), summing to 2.7 min.", "r²SCAN+rVV10 single point with Berry-phase polarisation, 4 runs (8 atoms, 144 k-points): 12 to 25 s each on 16 vCPUs (AMD EPYC), summing to 66 s.", "Together these used 69 vCPU-minutes."]}}